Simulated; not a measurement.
{"material": "amorphous SiO₂/largely crystalline HfO₂ with an oxide layer of 50% Yb and 50% Zr, at 3.6×10¹⁴ cations/cm²", "family": "thinner and thicker dipole layers between amorphous silica and largely crystalline hafnia", "design": {"dopant": "Zr", "codopant": "Yb", "share": 50, "cations": 4}, "added_cations_1e14_per_cm2": {"Yb": 1.81, "Zr": 1.81}, "method": "Learned potentials made this structure. NEP89 quenched the two films, and PET-MAD relaxed them, and then, with every mass set to 25 u, melted the middle of the stack at 5000 K, held it at 3200 K for 4.5 ps, cooled it to 1400 K in 9 ps and then to 100 K, and relaxed it. r²SCAN in VASP at 420 eV (PAW, Γ point, dipole correction) then relaxed it for up to 12 steps, towards 0.12 eV/Å. Atoms tagged 0 stayed where the potentials put them, and those tagged 2 moved as one body. A threshold shift is the vacuum step of a blank, which is the same stack with a layer of HfO₂, less this stack's. The learned potential is poor for open 4f shells, so it melted Lu in place of Yb, and only the DFT relaxation tells the two apart. There Yb is trivalent, with its 4f electrons held in the core, so their levels are left out of the gap. Our DFT code has no PAW file of Eu, Gd or Yb with 4f in the core, so VASP calculated these cells. The undoped ones are our DFT code's. The blank's layer has as many cations as this one. What HSE06 adds to the blank is taken from a blank with eight. No cell was tested for whether bonds still join the silica to the hafnia.", "check_against_measurements": "At this dose the method failed its check. With La, Al and Y, mean shifts from the blank were 0.165 V off, where predicting no shift gives 0.166, though the three came out in the measured order. From the stack with no layer, which wasn't the check's zero, they were 0.05 V off. The measured values were interpolated or scaled from other doses, and the other elements and quantities are unchecked at this one. No measured shift was compared for Yb. No measured shift was compared for Zr.", "limits": "There is no silicon channel, gate metal or fixed charge, and the layer was put at the interface by hand. The potentials have no explicit long-range electrostatics. PET-MAD's energies favour large dipoles more than r²SCAN's do, so it probably exaggerates differences between layers. The slab's free faces can set its gap. The melt's height is fixed by an assumed volume for each oxide, which the added thickness mostly repeats.", "note": "This is one small glass. Its step scatters from glass to glass by 0.6 to 1.2 V, depending on the layer, so only the mean of many is a prediction. A state's shares are of its weight inside VASP's PAW spheres, and another division would give other shares.", "zero_of_the_shifts": "The blank only adds HfO₂ to HfO₂, which should shift nothing, yet its vacuum step lies 0.21 ± 0.05 V from that of the stack with no layer, for an unknown cause. So the zero of these shifts is unsure by about that much, and those from the blank were mostly more negative than the measured ones. This layer's mean shift is negative from the blank and positive from the stack with no layer, so the calculation doesn't show which way it moves a threshold.", "threshold_shift_of_all_cells_V": {"mean": -0.121, "standard_error": 0.069, "cells": 128, "mean_from_the_stack_with_no_layer": 0.092}, "r2SCAN": {"vacuum_step_hafnia_less_silica_eV": -1.393, "slab_gap_eV": 4.342, "highest_filled_state_shares": {"Si": 0.0, "O": 0.9, "Hf": 0.1, "Yb": 0.0, "Zr": 0.0}, "lowest_empty_state_shares": {"Si": 0.0, "O": 0.15, "Hf": 0.8, "Yb": 0.0, "Zr": 0.05}, "threshold_shift_V": -0.823, "largest_force_left_eV_per_angstrom": 0.126, "dopants": {"Yb": {"effective_coordination_number": 4.87, "oxygen_bond_angstrom": 2.183, "share_of_its_oxygens_on_Si": 0.5, "share_of_its_oxygens_on_Hf": 0.8}, "Zr": {"effective_coordination_number": 5.08, "oxygen_bond_angstrom": 2.07, "share_of_its_oxygens_on_Si": 0.27, "share_of_its_oxygens_on_Hf": 0.82}}, "Si_O_Si_bridges": 42, "oxygens_on_one_Si": 12, "O_O_bonds": 0}, "structure_from_the_learned_potentials": {"cell_angstrom": [10.5, 10.5, 28.0], "elements": "Si O Si Si Si O O Si O O Si O O O O O Si O Si O O O O Si O Si Si O O O O Si O O O Si Si Si O O O Si Si Si Si O Si O O O O O O Si O O Si O O O O O O O O O Si O O Si O O Hf Hf O O O O Hf O Hf O O O O O O O Hf O O O O Hf Hf O O O Hf Hf O O Hf Hf O O O Hf O O O O O O O Hf Hf O Hf O O O O O O O O Hf O Hf O Hf Hf O O Hf O Hf O Hf O Hf Hf O O O O Yb Yb Zr O O O O Zr", "tags": "00010100000110000111010101100011010000111011011010101100001101001110101121222121112211121121222212212221221122112221221111221112121121122122111111111111111", "positions_angstrom": [[4.517, 4.554, 6.23], [3.075, 4.313, 6.924], [4.161, 9.939, 6.248], [5.152, 5.614, 12.851], [8.043, 7.101, 6.313], [4.274, 0.502, 10.302], [4.951, 3.144, 5.574], [3.866, 0.668, 8.728], [1.1, 3.578, 8.59], [8.564, 9.489, 8.679], [5.426, 1.963, 6.591], [6.071, 0.681, 12.21], [10.313, 2.448, 12.782], [9.339, 2.092, 8.319], [1.422, 2.11, 6.483], [8.844, 5.83, 5.717], [1.598, 0.598, 7.064], [5.272, 5.869, 14.447], [1.942, 9.014, 14.077], [7.914, 7.907, 10.647], [9.036, 8.365, 6.375], [1.395, 5.069, 13.201], [6.899, 2.22, 7.156], [6.156, 5.577, 15.766], [2.257, 0.732, 8.542], [6.392, 7.342, 10.728], [8.839, 9.191, 10.244], [7.51, 6.721, 7.811], [4.508, 1.939, 7.945], [8.569, 0.456, 6.422], [2.678, 8.982, 10.368], [1.326, 8.67, 11.222], [5.689, 4.797, 7.337], [2.315, 7.441, 13.996], [2.621, 10.382, 6.028], [6.006, 6.187, 8.109], [9.541, 4.578, 6.432], [8.461, 1.982, 6.937], [5.384, 8.558, 10.357], [5.963, 6.135, 9.711], [10.436, 8.956, 10.454], [9.264, 9.726, 7.212], [9.172, 5.109, 14.59], [2.18, 6.372, 12.778], [1.624, 3.633, 7.037], [0.575, 9.18, 14.963], [7.686, 0.839, 12.292], [5.227, 0.574, 5.776], [6.2, 6.684, 12.196], [0.638, 4.596, 6.173], [8.935, 4.702, 12.998], [5.017, 7.252, 7.389], [8.419, 10.459, 11.152], [4.149, 9.425, 10.936], [9.304, 4.631, 8.066], [4.519, 5.859, 5.239], [5.155, 7.275, 5.762], [0.322, 10.137, 7.256], [5.418, 4.049, 12.534], [1.434, 9.54, 12.608], [6.736, 7.377, 5.378], [1.365, 7.094, 11.576], [4.384, 8.617, 5.341], [4.37, 9.854, 7.887], [7.886, 2.43, 11.996], [9.682, 3.689, 10.517], [9.221, 3.373, 12.061], [8.979, 3.137, 5.915], [4.21, 9.325, 12.516], [10.008, 3.449, 8.951], [3.213, 9.71, 14.88], [7.658, 5.134, 15.306], [3.68, 2.8, 21.24], [2.046, 6.44, 18.551], [8.924, 1.389, 20.755], [3.683, 1.428, 22.715], [1.933, 3.918, 20.938], [1.958, 2.245, 17.306], [0.182, 2.803, 21.236], [7.165, 10.454, 18.27], [5.436, 1.283, 18.629], [10.165, 3.939, 15.187], [5.429, 1.389, 20.754], [3.678, 6.688, 22.686], [2.15, 10.348, 17.015], [7.044, 7.791, 19.05], [3.851, 2.616, 19.14], [1.936, 9.175, 20.926], [5.516, 6.156, 18.659], [9.913, 6.526, 14.924], [7.181, 4.248, 22.759], [3.748, 5.205, 18.788], [3.678, 4.246, 22.761], [0.184, 8.058, 21.207], [5.429, 5.396, 22.324], [8.929, 3.915, 20.944], [8.952, 9.421, 16.334], [3.687, 9.484, 22.745], [8.934, 0.133, 22.332], [10.37, 7.839, 16.354], [5.429, 3.916, 20.949], [0.183, 4.248, 22.753], [7.184, 8.055, 21.211], [3.561, 3.699, 17.371], [0.18, 6.688, 22.678], [5.426, 6.643, 20.732], [6.04, 6.932, 16.738], [8.727, 6.121, 18.758], [5.438, 9.172, 20.929], [1.933, 6.648, 20.728], [4.615, 1.862, 16.87], [9.553, 4.584, 18.003], [7.178, 1.43, 22.716], [0.185, 9.486, 22.745], [0.183, 1.429, 22.706], [8.874, 1.111, 18.643], [3.685, 8.055, 21.208], [7.178, 6.688, 22.687], [4.696, 2.235, 12.385], [3.745, 7.73, 18.886], [1.729, 4.816, 17.391], [9.442, 1.722, 16.795], [8.925, 6.644, 20.729], [7.188, 9.485, 22.75], [7.05, 5.11, 19.051], [2.883, 3.327, 15.257], [10.49, 10.347, 18.835], [1.932, 5.396, 22.317], [3.906, 10.375, 18.757], [7.178, 2.802, 21.242], [0.171, 2.417, 19.095], [7.232, 8.726, 17.215], [8.931, 5.396, 22.319], [0.147, 7.201, 18.799], [5.485, 9.408, 16.269], [5.436, 0.134, 22.333], [1.937, 1.392, 20.753], [0.202, 3.397, 17.085], [8.933, 9.173, 20.927], [1.936, 0.134, 22.331], [3.688, 6.006, 12.302], [1.674, 0.844, 18.761], [2.971, 1.277, 15.646], [1.967, 7.655, 16.927], [5.344, 4.615, 16.8], [4.515, 1.419, 14.166], [8.003, 0.31, 13.793], [5.372, 10.02, 14.073], [9.755, 0.482, 15.032], [1.523, 3.153, 13.632], [8.596, 7.148, 17.082], [1.214, 1.344, 14.704], [2.812, 2.546, 12.232], [7.188, 2.328, 19.118], [3.611, 9.029, 17.235]]}, "structure_after_r2SCAN": {"cell_angstrom": [10.5, 10.5, 28.0], "elements": "Si O Si Si Si O O Si O O Si O O O O O Si O Si O O O O Si O Si Si O O O O Si O O O Si Si Si O O O Si Si Si Si O Si O O O O O O Si O O Si O O O O O O O O O Si O O Si O O Hf Hf O O O O Hf O Hf O O O O O O O Hf O O O O Hf Hf O O O Hf Hf O O Hf Hf O O O Hf O O O O O O O Hf Hf O Hf O O O O O O O O Hf O Hf O Hf Hf O O Hf O Hf O Hf O Hf Hf O O O O Yb Yb Zr O O O O Zr", "tags": "00010100000110000111010101100011010000111011011010101100001101001110101121222121112211121121222212212221221122112221221111221112121121122122111111111111111", "positions_angstrom": [[4.517, 4.554, 6.23], [3.075, 4.313, 6.924], [4.161, 9.939, 6.248], [5.199, 5.343, 12.717], [8.043, 7.101, 6.313], [4.274, 0.432, 10.3], [4.951, 3.144, 5.574], [3.866, 0.668, 8.728], [1.1, 3.578, 8.59], [8.564, 9.489, 8.679], [5.426, 1.963, 6.591], [6.113, 0.432, 12.098], [10.336, 2.222, 12.674], [9.339, 2.092, 8.319], [1.422, 2.11, 6.483], [8.844, 5.83, 5.717], [1.598, 0.598, 7.064], [5.321, 5.49, 14.328], [1.962, 8.714, 13.964], [7.952, 7.778, 10.612], [9.036, 8.365, 6.375], [1.414, 4.791, 13.019], [6.899, 2.22, 7.156], [6.166, 5.19, 15.668], [2.257, 0.732, 8.542], [6.426, 7.23, 10.718], [8.898, 9.047, 10.204], [7.51, 6.721, 7.811], [4.508, 1.939, 7.945], [8.569, 0.456, 6.422], [2.73, 8.847, 10.251], [1.384, 8.443, 11.088], [5.689, 4.797, 7.337], [2.321, 7.144, 13.856], [2.621, 10.382, 6.028], [6.006, 6.187, 8.109], [9.541, 4.578, 6.432], [8.461, 1.982, 6.937], [5.457, 8.473, 10.303], [5.966, 6.043, 9.697], [10.487, 8.727, 10.326], [9.264, 9.726, 7.212], [9.199, 4.818, 14.562], [2.216, 6.096, 12.614], [1.624, 3.633, 7.037], [0.605, 8.872, 14.873], [7.713, 0.645, 12.247], [5.227, 0.574, 5.776], [6.218, 6.517, 12.161], [0.638, 4.596, 6.173], [8.933, 4.475, 12.976], [5.017, 7.252, 7.389], [8.567, 10.281, 11.186], [4.181, 9.3, 10.859], [9.304, 4.631, 8.066], [4.519, 5.859, 5.239], [5.155, 7.275, 5.762], [0.322, 10.137, 7.256], [5.447, 3.789, 12.315], [1.446, 9.26, 12.508], [6.736, 7.377, 5.378], [1.468, 6.855, 11.388], [4.384, 8.617, 5.341], [4.37, 9.854, 7.887], [7.898, 2.233, 11.953], [9.659, 3.626, 10.507], [9.23, 3.179, 12.019], [8.979, 3.137, 5.915], [4.216, 9.148, 12.432], [10.008, 3.449, 8.951], [3.237, 9.406, 14.758], [7.699, 4.785, 15.286], [3.698, 2.274, 21.112], [2.061, 6.017, 18.445], [8.941, 0.863, 20.627], [3.7, 0.902, 22.586], [1.95, 3.392, 20.81], [1.982, 1.841, 17.216], [0.199, 2.277, 21.107], [7.183, 10.028, 18.143], [5.448, 0.831, 18.507], [10.207, 3.64, 15.119], [5.446, 0.863, 20.626], [3.696, 6.162, 22.557], [2.208, 9.962, 16.901], [7.043, 7.348, 18.936], [3.868, 2.142, 19.032], [1.953, 8.648, 20.798], [5.534, 5.718, 18.544], [9.945, 6.232, 14.866], [7.198, 3.722, 22.631], [3.772, 4.771, 18.695], [3.695, 3.72, 22.632], [0.201, 7.532, 21.078], [5.446, 4.87, 22.196], [8.946, 3.389, 20.815], [8.919, 9.064, 16.173], [3.704, 8.958, 22.616], [8.951, -0.393, 22.204], [10.398, 7.547, 16.266], [5.446, 3.39, 20.82], [0.2, 3.722, 22.625], [7.201, 7.528, 21.082], [3.578, 3.287, 17.293], [0.197, 6.162, 22.55], [5.444, 6.117, 20.604], [6.069, 6.536, 16.64], [8.756, 5.693, 18.636], [5.455, 8.646, 20.801], [1.95, 6.122, 20.6], [4.622, 1.442, 16.763], [9.649, 4.18, 17.939], [7.195, 0.904, 22.588], [0.202, 8.959, 22.616], [0.2, 0.903, 22.577], [8.881, 0.687, 18.514], [3.702, 7.529, 21.08], [7.195, 6.162, 22.559], [4.706, 1.968, 12.262], [3.76, 7.277, 18.755], [1.759, 4.397, 17.312], [9.449, 1.365, 16.691], [8.942, 6.118, 20.601], [7.205, 8.959, 22.622], [7.085, 4.68, 18.859], [2.888, 2.995, 15.202], [10.492, 9.902, 18.616], [1.95, 4.87, 22.189], [3.996, 9.897, 18.616], [7.195, 2.276, 21.113], [0.182, 1.945, 18.977], [7.25, 8.315, 17.104], [8.948, 4.87, 22.191], [0.19, 6.792, 18.802], [5.524, 9.001, 16.121], [5.453, -0.392, 22.205], [1.954, 0.865, 20.625], [0.245, 2.989, 16.976], [8.95, 8.647, 20.799], [1.954, -0.392, 22.202], [3.737, 5.75, 12.18], [1.666, 0.41, 18.624], [2.983, 0.928, 15.527], [1.95, 7.269, 16.84], [5.33, 4.22, 16.672], [4.531, 1.145, 14.049], [7.959, 0.103, 13.762], [5.446, 9.771, 13.981], [9.754, 0.15, 14.942], [1.533, 2.897, 13.579], [8.676, 6.816, 17.028], [1.197, 1.065, 14.648], [2.833, 2.288, 12.197], [7.204, 1.868, 19.011], [3.649, 8.607, 17.097]]}, "run_times": ["melt and quench of 2 cells with the learned potential PET-MAD, 64 runs (155 atoms): 2,494 to 3,785 s each on 4 vCPUs (AMD EPYC, Intel Xeon).", "r²SCAN relaxation in VASP, 128 runs (155 atoms): 905 to 5,719 s each on 16 vCPUs (AMD EPYC, Intel Xeon).", "HSE06 single point in VASP, 4 runs (155 atoms): 1,157 to 1,692 s each on 16 vCPUs (AMD EPYC, Intel Xeon)."]}